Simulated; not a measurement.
{"formula": "Y2NiIn8", "space_group": "P4/mmm", "property": "relaxed structure and formation energy", "method": {"name": "r²SCAN", "program": "dft", "known_error": "On alloys and other crystals with few anions or none in our tests, it missed measured formation enthalpies by 0.05 eV per atom and volumes by 1.5% on average. Its competing phases and elements may have used any of our builds. Put on one zero, their energies agreed within 0.13 meV per atom in nine of ten, but about one magnetic run in fifty ended in another state."}, "notes": ["A learned potential took the relaxation's first steps, and DFT finished it. No distortion of lower symmetry was looked for, except any that an order of spins or orbitals brings, so the crystal may be unstable against one.", "The hull is built from a list of measured and predicted phases of these elements, in the same method. Most of those were relaxed by a learned potential and then loosely by DFT, which in a few left the potential's cell as it was.", "In our tests the cohesive energies of 22 transition metals missed by 0.4 eV per atom on average, and a compound carries its elements' errors in proportion.", "The states at the Fermi level are averaged over about 0.1 eV.", "A label such as In1 counts that element's sites, in the structure's order.", "The formation energy is relative to hcp Y (ferromagnetic in r²SCAN, unlike the real metal; the moments lower that metal by about 40 meV per Y atom), ferromagnetic fcc Ni and tetragonal In.", "Our list of phases has no other structure of this formula, so none was compared."], "values": {"formation_energy_eV_per_atom": -0.44, "energy_above_hull_meV_per_atom": 0, "cohesive_energy_eV_per_atom": 3.36, "band_gap_eV": 0.0, "states_at_fermi_level_per_eV_per_atom": 0.38, "unenhanced_sommerfeld_coefficient_mJ_per_K2_per_mol_of_atoms": 0.91, "density_g_per_cm3": 7.57, "volume_Å3_per_atom": 23.04, "magnetic_order": "none", "dimensions_of_bonding": 3, "is_polar": false, "nearest_neighbours_Å": {"Ni–In": 2.72, "In–In": 2.9, "Y–In": 3.22}, "neighbours": {"Y": "12 In (4 at 3.22 and 8 at 3.25 Å)", "Ni": "8 In at 2.72 Å [cube]", "In1": "8 In (4 at 3.25 and 4 at 3.27 Å) and 4 Y at 3.25 Å [cuboctahedron]", "In2": "8 In (4 at 3.20 and 4 at 3.27 Å) and 4 Y at 3.25 Å [cuboctahedron]", "In3": "2 Ni at 2.72 Å, 7 In (1 at 2.90, 2 at 3.20 and 4 at 3.25 Å) and 2 Y at 3.22 Å"}, "shortest_distances_of_other_pairs_Å": {"Y–Ni": 3.71}, "lowest_mixture_of_other_formulas": [{"formula": "YIn3", "space_group": "Pm-3m", "share_of_atoms": 0.727, "formation_energy_eV_per_atom": -0.528, "structure_is_from": "the Materials Project"}, {"formula": "Ni3In7", "space_group": "Im-3m", "share_of_atoms": 0.182, "formation_energy_eV_per_atom": -0.183, "structure_is_from": "the Materials Project"}, {"formula": "Ni2In3", "space_group": "P-3m1", "share_of_atoms": 0.091, "formation_energy_eV_per_atom": -0.223, "structure_is_from": "the Materials Project"}], "energy_above_that_mixture_meV_per_atom": -2}, "structure": {"cell": {"a": 4.591, "c": 12.023}, "sites": [["Y", "2g", 0, 0, 0.3084], ["Ni", "1a", 0, 0, 0], ["In", "2e", 0, 0.5, 0.5], ["In", "2h", 0.5, 0.5, 0.306], ["In", "4i", 0, 0.5, 0.1207]], "relaxed_in": "r²SCAN", "before_relaxation": {"source": "a calculated one from the Open Quantum Materials Database", "space_group": "P4/mmm", "cell": {"a": 4.633, "c": 12.112}, "sites": [["Y", "2g", 0, 0, 0.3096], ["Ni", "1a", 0, 0, 0], ["In", "2e", 0, 0.5, 0.5], ["In", "2h", 0.5, 0.5, 0.308], ["In", "4i", 0, 0.5, 0.1215]]}}, "notes_on_the_results": {"notes": ["The relaxed crystal is itself among the listed phases, one from OQMD.", "No lower state came from starting with parallel or opposed spins."]}, "run_times": {"relaxation_and_ground_state": ["The learned potential PET-OMat, first guess at the structure, which DFT may not use (11 atoms): 12 s on 4 vCPUs (AMD EPYC).", "r²SCAN single point, 8 runs: from 6 s (11 atoms, 32 k-points, spin-polarised) to 2.3 min (22 atoms, 64 k-points, spin-polarised, light settings) on 4 vCPUs, summing to 4.8 min.", "r²SCAN relaxation (11 atoms, 144 k-points, 5 steps): 27 s on 4 vCPUs (Intel Xeon 6975P-C).", "r²SCAN single point with band energies (11 atoms, 196 k-points, bands at 101 k-points): 35 s on 4 vCPUs (Intel Xeon Platinum 8488C).", "Together these used 24 vCPU-minutes."]}}